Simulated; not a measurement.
{"material": "amorphous BeSrO₂ on 4H-SiC", "family": "amorphous insulators on GaN and silicon carbide", "design": {"channel": "4H-SiC", "host": "Sr", "guest": "Be", "share": 0.5, "nitrogen": 0}, "what": "one cell of amorphous BeSrO₂", "formula": "Be30Sr30O60", "method": "Quenched from the melt with the learned potential PET-MAD, which also gave the vibrations, and relaxed with its cell in r²SCAN (our DFT code). The gap with vibrations is from one snapshot, so its difference from the gap at rest is noisy. A gap is at Γ. It passes over one filled level for every 20 anions, and up to as many empty ones that are spread over fewer than ten atoms. The optical permittivity is from r²SCAN in VASP.", "check_against_measurements": {"summary": "Barriers for holes were compared with 18 photoemission values from three groups, mostly of simple oxides on GaN. A change of insulator within one group's values was 0.63 eV off, against 1.03 eV for predicting no change, but among the metal oxides alone it was hardly better than predicting no change. Barriers for electrons failed the same check (1.6 eV off, no better than no change), and oxynitrides, the interface's own dipole and the other properties are unchecked.", "properties": {"barrier for holes": {"bar": "missed, with an error in a change of 0.63 eV, where 0.5 was allowed and predicting no change gives 1.03", "least_change_taken_as_resolved": "0.65 eV"}}, "failed": {"barrier for electrons": "an error in a change of 1.63 eV, against a bar of 0.50 and 1.60 for predicting no change"}}, "known_limit": "Against 12 measured cases on GaN and SiC, ten of this method's conduction edges were within about 0.8 eV, as often high as low. MgO's was about 3 eV too low, and that of an oxide of Al and Ti 1.5 eV too high. So a change in the barrier for electrons between insulators was no better than predicting none.", "caveats": ["By our own rule, a cell is partly crystallised if its cations' strongest Bragg peak is over half a perfect crystal's. Glassy ones have 0.15 to 0.4 of it, and some lie between.", "The hybrid's gaps of these glasses can miss those of real films by about 2 eV either way. Silica's is 9.9 eV against a measured 8.9 (Afanas'ev and Stesmans, 2000), and MgO's barriers on GaN are 2.3 eV for holes and 0.1 for electrons, against a measured 1.2 and 2.8 (Supardan and colleagues, 2019)."], "quench_ps": 14.1, "partly_crystallised": false, "density_g_cm3": 3.767, "optical_permittivity_zz": 2.986, "gap_ev": {"r2scan": 3.268, "hse06": 4.277, "dielectric_dependent_pbe0": 5.765, "dielectric_dependent_pbe0_with_vibrations": 5.425}, "cations": {"Be": {"anions_around": 3.333, "median_bond_angstrom": 1.585}, "Sr": {"anions_around": 5.967, "median_bond_angstrom": 2.546}}, "largest_force_left_ev_angstrom": 0.043, "structure_from_learned_potential": {"lattice_angstrom": [[11.989, 0.0, 0.0], [0.0, 11.989, 0.0], [0.0, 0.0, 11.989]], "sites_fractional": [["O", 0.9638, 0.1462, 0.9685], ["Sr", 0.8385, 0.1194, 0.7975], ["O", 0.4412, 0.408, 0.6504], ["O", 0.3468, 0.0527, 0.4698], ["Be", 0.4583, 0.091, 0.3773], ["O", 0.909, 0.7828, 0.304], ["Be", 0.3616, 0.4711, 0.5773], ["O", 0.7218, 0.7495, 0.9151], ["Be", 0.4041, 0.7905, 0.3073], ["O", 0.1906, 0.2144, 0.6621], ["O", 0.3627, 0.4738, 0.4481], ["O", 0.0677, 0.0168, 0.5345], ["Be", 0.2981, 0.6983, 0.946], ["O", 0.311, 0.8366, 0.3906], ["Be", 0.4588, 0.0503, 0.5531], ["O", 0.4383, 0.185, 0.2903], ["Be", 0.0457, 0.0465, 0.969], ["Be", 0.9488, 0.8257, 0.0654], ["Be", 0.7657, 0.8545, 0.977], ["Be", 0.0082, 0.9197, 0.6061], ["Sr", 0.5914, 0.552, 0.6906], ["Sr", 0.1123, 0.8053, 0.3315], ["Sr", 0.3563, 0.4833, 0.8205], ["Be", 0.2715, 0.3054, 0.0524], ["Sr", 0.3381, 0.2491, 0.5403], ["Be", 0.8644, 0.0962, 0.3327], ["Sr", 0.8543, 0.0413, 0.1053], ["O", 0.9798, 0.994, 0.3312], ["Be", 0.4104, 0.9607, 0.209], ["O", 0.6307, 0.2841, 0.0543], ["O", 0.475, 0.9639, 0.3298], ["Be", 0.9191, 0.3846, 0.789], ["O", 0.8194, 0.8374, 0.0919], ["O", 0.893, 0.905, 0.5431], ["Sr", 0.838, 0.3289, 0.0483], ["O", 0.8593, 0.1898, 0.2409], ["Sr", 0.8356, 0.6421, 0.1732], ["Be", 0.398, 0.9295, 0.4352], ["O", 0.3685, 0.2179, 0.0732], ["O", 0.4836, 0.942, 0.8243], ["Sr", 0.2255, 0.0152, 0.6733], ["O", 0.3179, 0.8233, 0.9186], ["Sr", 0.6188, 0.8567, 0.2302], ["Be", 0.608, 0.2967, 0.9189], ["O", 0.7577, 0.9694, 0.9257], ["O", 0.973, 0.4054, 0.403], ["O", 0.515, 0.4697, 0.0386], ["O", 0.5436, 0.6134, 0.8975], ["O", 0.5955, 0.4103, 0.8382], ["O", 0.4991, 0.2232, 0.8819], ["O", 0.9402, 0.6309, 0.6994], ["Be", 0.9503, 0.01, 0.4697], ["Sr", 0.6415, 0.2394, 0.3264], ["O", 0.7362, 0.2702, 0.8669], ["Sr", 0.6987, 0.0001, 0.5054], ["O", 0.2683, 0.5379, 0.6336], ["O", 0.8676, 0.1196, 0.4639], ["Sr", 0.895, 0.6933, 0.4869], ["O", 0.9424, 0.286, 0.7114], ["Sr", 0.8827, 0.6091, 0.8928], ["Sr", 0.3624, 0.3687, 0.2699], ["Be", 0.5171, 0.0359, 0.7378], ["Sr", 0.112, 0.2499, 0.8406], ["O", 0.1858, 0.2692, 0.3949], ["Sr", 0.6056, 0.5288, 0.3862], ["Sr", 0.1075, 0.5206, 0.0363], ["Be", 0.8367, 0.5655, 0.6771], ["O", 0.6446, 0.3543, 0.4942], ["O", 0.1073, 0.6723, 0.4701], ["O", 0.8098, 0.4586, 0.7527], ["O", 0.5433, 0.124, 0.4764], ["O", 0.366, 0.6468, 0.0433], ["O", 0.3967, 0.8283, 0.1819], ["O", 0.4942, 0.0256, 0.1241], ["Sr", 0.1116, 0.8321, 0.8932], ["O", 0.6463, 0.0513, 0.7119], ["Be", 0.6041, 0.4947, 0.9399], ["Be", 0.4042, 0.1318, 0.1744], ["Be", 0.3835, 0.8556, 0.8121], ["Sr", 0.3643, 0.6837, 0.5048], ["O", 0.1996, 0.3658, 0.1331], ["O", 0.2075, 0.6323, 0.8863], ["O", 0.3013, 0.037, 0.1926], ["Be", 0.4835, 0.5926, 0.0218], ["Sr", 0.8219, 0.3882, 0.5362], ["O", 0.4944, 0.71, 0.3462], ["Be", 0.9063, 0.4717, 0.3124], ["O", 0.7548, 0.5842, 0.5842], ["Be", 0.454, 0.8337, 0.6374], ["O", 0.8074, 0.5453, 0.3454], ["O", 0.7735, 0.9801, 0.3063], ["O", 0.9469, 0.4658, 0.185], ["Be", 0.4001, 0.2579, 0.9499], ["Sr", 0.5772, 0.2583, 0.6728], ["O", 0.3366, 0.8321, 0.6939], ["Be", 0.7297, 0.4066, 0.8491], ["O", 0.5624, 0.7124, 0.0796], ["O", 0.066, 0.8713, 0.7054], ["Sr", 0.5973, 0.0798, 0.9715], ["O", 0.5642, 0.4006, 0.2415], ["Sr", 0.0437, 0.2951, 0.2479], ["Sr", 0.3212, 0.0095, 0.9968], ["Sr", 0.1924, 0.072, 0.3516], ["Be", 0.6151, 0.6987, 0.9619], ["Sr", 0.6662, 0.8514, 0.7536], ["Sr", 0.0374, 0.2227, 0.5442], ["O", 0.4315, 0.1018, 0.6703], ["Be", 0.4357, 0.7393, 0.1029], ["O", 0.9945, 0.7089, 0.0379], ["Be", 0.5722, 0.3827, 0.1162], ["Be", 0.8821, 0.9056, 0.3132], ["O", 0.4842, 0.9178, 0.5455], ["O", 0.7375, 0.4894, 0.9635], ["O", 0.1507, 0.0431, 0.8952], ["Sr", 0.152, 0.4792, 0.4646], ["O", 0.0139, 0.9352, 0.0372], ["O", 0.5293, 0.7334, 0.6529], ["O", 0.2891, 0.3263, 0.925], ["O", 0.9813, 0.4195, 0.8977], ["Sr", 0.1347, 0.68, 0.6783]]}, "structure_after_r2scan": {"lattice_angstrom": [[11.589, -0.353, 0.466], [-0.353, 12.14, 0.388], [0.466, 0.388, 12.133]], "sites_fractional": [["O", 0.961, 0.1209, 0.9368], ["Sr", 0.8122, 0.1375, 0.8089], ["O", 0.4976, 0.5491, 0.5889], ["O", 0.33, 0.023, 0.4814], ["Be", 0.469, 0.0871, 0.3418], ["O", 0.942, 0.7998, 0.2921], ["Be", 0.3834, 0.513, 0.5402], ["O", 0.7071, 0.7387, 0.9039], ["Be", 0.4344, 0.7557, 0.3215], ["O", 0.1931, 0.2381, 0.6479], ["O", 0.3807, 0.4526, 0.429], ["O", 0.0636, 0.0488, 0.5313], ["Be", 0.2933, 0.6926, 0.9601], ["O", 0.3714, 0.7857, 0.4323], ["Be", 0.4531, 0.0536, 0.5321], ["O", 0.4139, 0.1706, 0.266], ["Be", 0.0439, 0.0273, 0.925], ["Be", 0.9529, 0.8072, 0.0529], ["Be", 0.7512, 0.8381, 0.9727], ["Be", 0.0239, 0.9329, 0.5846], ["Sr", 0.6043, 0.6218, 0.7385], ["Sr", 0.156, 0.7712, 0.2527], ["Sr", 0.3395, 0.5038, 0.7851], ["Be", 0.2556, 0.3045, 0.0412], ["Sr", 0.3465, 0.2561, 0.5063], ["Be", 0.8621, 0.0848, 0.3182], ["Sr", 0.8665, 0.0204, 0.0919], ["O", 0.9857, 0.0182, 0.3272], ["Be", 0.3807, 0.9429, 0.2143], ["O", 0.5592, 0.2482, 0.0783], ["O", 0.4611, 0.9619, 0.32], ["Be", 0.8981, 0.3916, 0.8207], ["O", 0.8156, 0.8082, 0.0769], ["O", 0.8995, 0.9125, 0.5404], ["Sr", 0.8025, 0.3192, 0.082], ["O", 0.851, 0.177, 0.2202], ["Sr", 0.8326, 0.6554, 0.219], ["Be", 0.4033, 0.9163, 0.442], ["O", 0.329, 0.2006, 0.0639], ["O", 0.4548, 0.9413, 0.7714], ["Sr", 0.2281, 0.0425, 0.672], ["O", 0.3097, 0.8172, 0.9206], ["Sr", 0.616, 0.884, 0.2076], ["Be", 0.5785, 0.2407, 0.9525], ["O", 0.7505, 0.96, 0.9344], ["O", 0.9636, 0.3993, 0.4241], ["O", 0.4588, 0.4499, 0.0687], ["O", 0.5113, 0.6097, 0.9368], ["O", 0.5588, 0.433, 0.8351], ["O", 0.4804, 0.1876, 0.8882], ["O", 0.934, 0.6675, 0.803], ["Be", 0.9509, 0.0304, 0.4617], ["Sr", 0.6906, 0.2485, 0.3605], ["O", 0.6999, 0.2743, 0.8885], ["Sr", 0.6971, 0.9998, 0.5287], ["O", 0.2672, 0.5324, 0.6059], ["O", 0.8591, 0.1261, 0.4456], ["Sr", 0.9283, 0.7133, 0.4782], ["O", 0.9267, 0.3136, 0.7266], ["Sr", 0.8368, 0.5919, 0.9667], ["Sr", 0.3553, 0.355, 0.2444], ["Be", 0.5114, 0.0513, 0.7103], ["Sr", 0.1057, 0.2562, 0.8318], ["O", 0.185, 0.2764, 0.3834], ["Sr", 0.5925, 0.4998, 0.3909], ["Sr", 0.0897, 0.5083, 0.0394], ["Be", 0.8568, 0.5932, 0.7417], ["O", 0.6535, 0.3496, 0.5198], ["O", 0.1188, 0.6676, 0.43], ["O", 0.798, 0.4774, 0.7976], ["O", 0.542, 0.1199, 0.4381], ["O", 0.3404, 0.6525, 0.075], ["O", 0.3901, 0.8017, 0.2119], ["O", 0.4552, 0.0205, 0.1106], ["Sr", 0.1, 0.7753, 0.8564], ["O", 0.6412, 0.0827, 0.7145], ["Be", 0.5497, 0.4818, 0.9543], ["Be", 0.4434, 0.154, 0.1345], ["Be", 0.3821, 0.8308, 0.8083], ["Sr", 0.5482, 0.7345, 0.5109], ["O", 0.1842, 0.3605, 0.1264], ["O", 0.2207, 0.6135, 0.8991], ["O", 0.2439, 0.9515, 0.2129], ["Be", 0.4252, 0.5665, 0.04], ["Sr", 0.8174, 0.4392, 0.5743], ["O", 0.559, 0.7109, 0.3183], ["Be", 0.9015, 0.4734, 0.3412], ["O", 0.8018, 0.6349, 0.6395], ["Be", 0.506, 0.8611, 0.6728], ["O", 0.8178, 0.5564, 0.393], ["O", 0.7825, 0.9649, 0.302], ["O", 0.9209, 0.4642, 0.2115], ["Be", 0.3738, 0.2377, 0.9397], ["Sr", 0.5678, 0.2757, 0.7011], ["O", 0.4086, 0.7549, 0.7138], ["Be", 0.687, 0.4058, 0.8733], ["O", 0.5387, 0.795, 0.0403], ["O", 0.0859, 0.8606, 0.6636], ["Sr", 0.551, 0.9888, 0.932], ["O", 0.6146, 0.3913, 0.2294], ["Sr", 0.0269, 0.2927, 0.2634], ["Sr", 0.2634, 0.9996, 0.0206], ["Sr", 0.1982, 0.0745, 0.3479], ["Be", 0.585, 0.715, 0.9603], ["Sr", 0.8209, 0.8235, 0.7293], ["Sr", 0.0258, 0.2404, 0.5482], ["O", 0.4367, 0.1234, 0.6404], ["Be", 0.4227, 0.7537, 0.1039], ["O", 0.0018, 0.693, 0.0588], ["Be", 0.5746, 0.3809, 0.1111], ["Be", 0.9033, 0.9135, 0.3117], ["O", 0.4922, 0.9253, 0.5503], ["O", 0.6709, 0.4519, 0.0019], ["O", 0.1601, 0.0517, 0.8613], ["Sr", 0.1666, 0.4802, 0.4502], ["O", 0.0223, 0.9131, 0.9991], ["O", 0.6356, 0.8227, 0.6622], ["O", 0.2845, 0.3268, 0.9115], ["O", 0.9513, 0.4052, 0.9325], ["Sr", 0.2311, 0.7286, 0.5799]]}, "run_times": ["r²SCAN and HSE06 on the channel's crystal in our DFT code (8 atoms): 8 s on 16 vCPUs (Intel Xeon).", "melt, quench and vibrations of the glass with PET-MAD, 6 runs (120 atoms): 1,583 to 2,752 s each on 4 vCPUs (AMD EPYC, Intel Xeon).", "r²SCAN relaxation of the glass in our DFT code, 6 runs (120 atoms): 134 to 917 s each on 16 vCPUs (Intel Xeon).", "levels of the glass in our DFT code, once with HSE06 and twice with dielectric-dependent PBE0, 6 runs (120 atoms): 312 to 503 s each on 16 vCPUs (Intel Xeon).", "melt and quench of the insulator on the channel with PET-MAD, 10 runs (292 atoms): 798 to 3,548 s each on 16 vCPUs (AMD EPYC, Intel Xeon).", "r²SCAN relaxation of the stack in our DFT code, 10 runs (388 atoms): 260 to 775 s each on 16 vCPUs (Intel Xeon)."]}